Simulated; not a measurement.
{"formula": "KPb2Cl5", "space_group": "P2_1/c", "property": "the optical frequencies, with the atoms that move in each", "method": {"name": "lattice dynamics at Γ, starting from the crystal as relaxed in AM05", "program": "VASP 6.6.1", "run_in": "AM05", "as_run": ["VASP calculated the vibrations at Γ from displacements in AM05, for the relaxed crystal."], "in_general": "The harmonic frequencies at the zone centre of the primitive cell are calculated in the ground state's own method and magnetic order, for a metal or an insulator. They leave out the longitudinal shift, anharmonicity and the rest of the zone, so they can't show that a crystal is stable. Against 15 or more crystals' measurements, r²SCAN's and HSE06's highest frequency was typically 2 or 3% off, more if soft. Our DFT code gives the force constants, or VASP the forces on displaced atoms, from which our own scripts take them. The scripts impose the crystal's symmetry and the acoustic sum rule, and find the modes."}, "notes": ["VASP calculated the vibrations at Γ from displacements in AM05, for the relaxed crystal."], "structure": {"cell": {"a": 8.854, "b": 8.067, "c": 12.609, "beta": 90.19}, "sites": [["K", "4e", 0.0116, 0.0438, 0.3269], ["Pb", "4e", 0.2453, 0.5671, 0.4952], ["Pb", "4e", 0.5139, -0.008, 0.3242], ["Cl", "4e", 0.0396, 0.1739, 0.0816], ["Cl", "4e", 0.2684, 0.6906, 0.717], ["Cl", "4e", 0.2643, 0.1485, 0.8118], ["Cl", "4e", 0.2814, 0.5457, 0.9967], ["Cl", "4e", 0.4579, 0.1607, 0.1033]], "relaxed_in": "AM05", "starting_structure": "a measured one from the Crystallography Open Database"}, "values": {"lowest_optical_vibration_at_Γ_in_cm⁻¹": 23, "highest_vibration_at_Γ_without_the_longitudinal_shift_in_cm⁻¹": 208}, "notes_on_the_results": {"notes": ["Optical vibrations at Γ in cm⁻¹, each with the element that has the largest share of its kinetic energy: 23 (82% Pb), 27 (68% Pb), 32 (75% Pb), 32 (95% Pb), 32 (86% Pb), 33 (50% Pb), 35 (88% Pb), 35 (82% Pb), 38 (77% Pb), 40 (60% Pb), 41 (73% Pb), 42 (58% Pb), 43 (68% Pb), 45 (75% Pb), 47 (84% Pb), 50 (61% Pb), 51 (62% Pb), 54 (69% Pb), 58 (43% Pb), 58 (66% Pb), 59 (68% Cl), 62 (52% Cl), 63 (40% Pb), 66 (70% Cl), 67 (41% K), 68 (66% Cl), 68 (47% Pb), 69 (68% Cl), 69 (53% K), 72 (51% Cl), 76 (46% K), 76 (58% K), 77 (64% Cl), 78 (48% K), 81 (39% Pb), 82 (59% K), 85 (73% Cl), 87 (86% Cl), 89 (61% Cl), 89 (60% K), 89 (73% K), 91 (80% Cl), 91 (48% K), 94 (89% Cl), 94 (60% K), 95 (49% Cl), 98 (53% K), 100 (82% Cl), 102 (93% Cl), 102 (84% Cl), 103 (46% K), 108 (92% Cl), 109 (97% Cl), 111 (50% Cl), 112 (88% Cl), 113 (94% Cl), 116 (78% Cl), 116 (96% Cl), 117 (89% Cl), 118 (88% Cl), 122 (93% Cl), 123 (97% Cl), 123 (86% Cl), 126 (96% Cl), 132 (94% Cl), 132 (93% Cl), 134 (92% Cl), 137 (90% Cl), 140 (98% Cl), 142 (92% Cl), 144 (99% Cl), 145 (95% Cl), 146 (96% Cl), 146 (89% Cl), 148 (98% Cl), 151 (98% Cl), 153 (96% Cl), 153 (93% Cl), 158 (95% Cl), 159 (98% Cl), 164 (96% Cl), 164 (90% Cl), 165 (91% Cl), 167 (97% Cl), 178 (94% Cl), 185 (94% Cl), 189 (97% Cl), 193 (91% Cl), 199 (95% Cl), 201 (96% Cl), 202 (97% Cl), 207 (99% Cl), 208 (95% Cl). In a polar crystal these are the transverse frequencies.", "Each element's frequency in cm⁻¹, if one of its atoms moved in every primitive cell, all in step, with the other atoms held, as a root mean square over sites and directions: K 83, Pb 66 and Cl 131. The root mean square of all the frequencies at Γ, with the three acoustic ones as zero, is 113 cm⁻¹."]}, "run_times": {"this_calculation": ["VASP, AM05 forces in one displaced cell for Γ phonons, 48 runs (32 atoms, 12 k-points): 3.9 to 13 min each on 16 vCPUs, summing to 4.8 h."]}}